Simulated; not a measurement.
{"formula": "C14H13BrN2O2S", "space_group": "P-1", "property": "Bader charges", "method": {"name": "r²SCAN+rVV10, with Bader's analysis of the density", "program": "our DFT code", "known_error": "In our tests on over 100 crystals, our DFT code's and VASP's mean charges of an element differed by 0.01 e in the median, and by about 0.3 e at most, in perchlorates, where our DFT code's match a calculation with all the electrons."}, "notes": ["Sites are numbered by element in the order of the structure's list, and are given only where an element's atoms differ by 0.05 e or more.", "A Bader charge is not an oxidation state: in a salt it's usually smaller, and in an alloy it also counts how the atoms share the space.", "Our own script averages the atoms' charges, and gives any maximum of the density on a bond between two like atoms of a non-metal or metalloid to those atoms.", "The remaining notes are on the crystal's structure and ground state.", "In a crystal of molecules, the gap in r²SCAN+rVV10 was typically 35 to 45% narrower than by G₀W₀ in our tests."], "values": {"mean_charges_e": {"C": 0.01, "H": 0.1, "O": -1.38, "N": -0.88, "S": 3.15, "Br": -0.09}, "charges_of_unlike_sites_e": {"C1": 0.02, "C2": 0.01, "C3": -0.01, "C4": -0.03, "C5": -0.12, "C6": 0.67, "C7": -0.03, "C8": 0.01, "C9": -0.03, "C10": 0.0, "C11": -0.01, "C12": -0.02, "C13": -0.22, "C14": -0.02, "H1": 0.02, "H2": 0.07, "H3": 0.08, "H4": 0.1, "H5": 0.09, "H6": 0.06, "H7": 0.05, "H8": 0.06, "H9": 0.1, "H10": 0.01, "H11": 0.06, "H12": 0.49, "H13": 0.07, "N1": -0.78, "N2": -0.99}, "mean_basin_volumes_Å3": {"C": 10.7, "H": 6.3, "O": 17.5, "N": 13.3, "S": 5.7, "Br": 36.7}}, "structure": {"cell": {"a": 5.913, "b": 9.27, "c": 12.599, "alpha": 96.75, "beta": 96.78, "gamma": 92.06}, "sites": [["C", "2i", 0.0495, 0.2572, 0.4884], ["C", "2i", 0.0615, 0.1017, 0.3204], ["C", "2i", 0.1492, 0.9646, 0.6676], ["C", "2i", 0.1592, 0.2118, 0.3999], ["C", "2i", 0.1618, 0.8077, 0.5036], ["C", "2i", 0.1779, 0.0671, 0.2264], ["C", "2i", 0.2336, 0.5652, 0.711], ["C", "2i", 0.2616, 0.9193, 0.5801], ["C", "2i", 0.2594, 0.3515, 0.8177], ["C", "2i", 0.2912, 0.5648, 0.0997], ["C", "2i", 0.3611, 0.4769, 0.788], ["C", "2i", 0.3786, 0.2684, 0.8878], ["C", "2i", 0.3964, 0.6893, 0.0721], ["C", "2i", 0.4141, 0.4821, 0.1688], ["H", "2i", 0.0541, 0.529, 0.6939], ["H", "2i", 0.0844, 0.3181, 0.7858], ["H", "2i", 0.126, 0.3425, 0.5494], ["H", "2i", 0.1165, 0.5329, 0.068], ["H", "2i", 0.227, 0.0498, 0.7286], ["H", "2i", 0.2446, 0.6802, 0.743], ["H", "2i", 0.3226, 0.2639, 0.3917], ["H", "2i", 0.3242, 0.1392, 0.2188], ["H", "2i", 0.2943, 0.173, 0.9108], ["H", "2i", 0.3063, 0.5569, 0.6346], ["H", "2i", 0.3327, 0.3838, 0.1888], ["H", "2i", 0.3702, 0.0258, 0.07], ["H", "2i", 0.4263, 0.9693, 0.5728], ["O", "2i", 0.0176, 0.7364, 0.9569], ["O", "2i", 0.3806, 0.8423, 0.9094], ["N", "2i", 0.1115, 0.9614, 0.1526], ["N", "2i", 0.2274, 0.9575, 0.0648], ["S", "2i", 0.2424, 0.801, 0.9897], ["Br", "2i", 0.321, 0.7373, 0.3869]], "relaxed_in": "r²SCAN+rVV10", "starting_structure": "a measured one from the Crystallography Open Database"}, "ground_state": {"method": "r²SCAN+rVV10", "program": "our DFT code", "energy_above_hull_meV_per_atom": 293, "magnetic_order": "none"}, "run_times": {"this_property": ["Our DFT code, r²SCAN+rVV10 single point with Bader charges (66 atoms, 72 k-points): 46 s on 16 vCPUs (AMD EPYC)."]}}